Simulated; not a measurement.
{"formula": "Ni2InO4", "space_group": "Fd-3m", "property": "electric field gradients and quadrupole couplings", "method": {"name": "r²SCAN+U (U = 2.4 eV on Ni)", "program": "our DFT code", "known_error": "In our tests on 74 crystals, none a known magnet or with a U, 83 quadrupole couplings lay typically 10% from the measured ones, but small ones can be far off, and in four salts with nearly degenerate d orbitals Fe's Mössbauer splittings were mostly 1.6 to 3 times too large."}, "notes": ["The gradients are for atoms at rest. Vzz is the tensor's principal value of largest size. A coupling is the size of eQVzz/h, for the isotope's tabulated quadrupole moment Q (Stone, IAEA, INDC(NDS)-0833, 2021).", "Spin–orbit coupling is left out, which can move the gradients at and beside In. In our tests it moved some heavy elements' by next to nothing, and Bi's in Bi₂Se₃ by over half.", "The gradient at Ni is less sure than the known error says. In our repeats of gradients over 0.3 × 10²¹ V/m² that passed our other checks, our DFT code's and VASP's sizes differed by over a quarter at 17 of 48 sites of Ni and 12 of 44 of Ir, against 4% of all others.", "The gradients are those of the magnetic state, whose order, uneven filling of the orbitals or slight distortion can give a site a gradient or an asymmetry that the structure's symmetry forbids. Where it makes a site's atoms differ, the largest is given. An NQR line leaves out the hyperfine field of that order, which would split it.", "The remaining notes are on the crystal's structure and ground state.", "r²SCAN+U can choose the wrong magnetic order, or give one to a crystal that really has none."], "caution": "Some of these results are doubtful; see the notes after them.", "structure": {"origin_choice": 2, "cell": {"a": 8.528}, "sites": [["Ni", "16c", 0, 0, 0], ["In", "8b", 0.375, 0.375, 0.375], ["O", "32e", 0.2357, 0.2357, 0.2357]], "relaxed_in": "r²SCAN+U (U = 2.4 eV on Ni)", "starting_structure": "a calculated one from the Open Quantum Materials Database"}, "values": {"sites": {"Ni": {"Vzz_1e21_V_per_m2": -0.08, "asymmetry": 0.0, "isotope": "61Ni", "quadrupole_coupling_size_MHz": 0.311, "highest_NQR_line_MHz": 0.156}, "In": {"Vzz_1e21_V_per_m2": 0.0}, "O": {"Vzz_1e21_V_per_m2": 1.7, "asymmetry": 0.0, "Vzz_axis": "along ⟨111⟩ (towards a neighbouring In)", "isotope": "17O", "quadrupole_coupling_size_MHz": 1.05, "highest_NQR_line_MHz": 0.316}}}, "ground_state": {"method": "r²SCAN+U", "program": "our DFT code", "energy_above_hull_meV_per_atom": 63, "magnetic_order": "ferromagnetic"}, "notes_on_the_results": {"notes": ["Among the atoms of O, Vzz lies along 4 different directions.", "By Löwdin's projections, O's p orbital along the axis of Vzz holds 1.66 electrons, and the two across it 1.71 each on average. These counts move charge from anions to cations, so they compare only between sites with like neighbours, and to about 0.03 electron. In our tests an imbalance of under 0.2 electron followed the gradient poorly.", "At Ni, a coarser mesh of k-points may change the gradient by up to a quarter, or by 0.04 × 10²¹ V/m² where it is small.", "The remaining notes are on the crystal's structure and ground state.", "The electrons with a U may settle in several states, and this is the lowest that a search found in this cell.", "The crystal comes out as a metal with its U, which suits insulators: a U favours moments, and an order of charges or orbitals that would open a gap can be missed."]}, "run_times": {"this_property": ["Our DFT code, r²SCAN+U single point with electric field gradients (14 atoms, 11×11×11 k-mesh, spin-polarised): 18 s on 16 vCPUs (AMD EPYC).", "Our DFT code, r²SCAN+U single point with electric field gradients (14 atoms, 8×8×8 k-mesh, spin-polarised): 41 s on 4 vCPUs (AMD EPYC).", "Our DFT code, r²SCAN+U single point (14 atoms, 8×8×8 k-mesh, spin-polarised): 48 s on 4 vCPUs (AMD EPYC).", "Together these used 11 vCPU-minutes."]}}